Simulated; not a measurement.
{"fragment": "SiH2I", "formula": "SiH2I", "covered_by": "F*, 8 in the cell, or 5.1 a nm²", "face": "IrSi(011)", "about": "Part of a network of reactions for the thermal atomic layer deposition of IrSi on itself. The slab was cut from the crystal at rev-vdW-DF2's lattice (a = 5.556, b = 3.295, c = 6.265 Å), and is 7.4 Å thick, with its lowest 50% of atoms held and Si outermost. In rev-vdW-DF2 it had the lowest surface energy, by only 1 to 3%, of 38 endings of 9 low-index faces that aren't polar, each in its smallest cell, at chemical potentials midway between those of the film's equilibria with its two neighbouring solids. In rev-vdW-DF2's tests of this slab with Cl, CO and an adatom, a finer k-mesh than the energies' moved an energy of adsorption by up to 0.03 eV (1.6%), and more held layers by 0.07 eV (4.1%), where the percentages are of those energies' mean size.", "method": "Plane-wave PAW DFT in our DFT code. rev-vdW-DF2 made the structures and vibrations, from starts that learned potentials proposed, and r²SCAN+rVV10, optB88-vdW and RPBE are single points on those structures. optB88-vdW is close kin to rev-vdW-DF2, so their agreement shows little. RPBE has no dispersion, so it binds large fragments too weakly, to the slab and to each other. A star marks what is adsorbed. Energies are electronic, with no zero-point energy unless they say so. PET-MAD ran with D3 dispersion. The slab is Ir48Si48, with its lowest 48 atoms held, in a cell of 1.57 nm² by 25 Å, with a dipole correction. Its k-mesh is 2×2 shifted for structures and 2×2 shifted for energies, which are extrapolated from a Gaussian smearing of 0.2 eV. Each energy had a search for lower electronic states. rev-vdW-DF2's also tested for a magnet, and the other methods have spin only where it found one. In a bond or a structure the slab's atoms are marked (s) and the layer's (l), and z is from the slab's highest atom under the layer alone. Atoms count as bonded within 1.22 times the sum of their covalent radii plus 0.1 Å, and hollows of different stacking aren't told apart. Wavenumbers are with the slab held still, so by the reduced mass the stretch of a bond to one of its atoms is too low, by up to about half where that atom is much the lighter. The layer is held still too, so the stretch of a heavy atom's bond to one of its light atoms can be several times too low. The layer's copies are spectators, and whatever the equation names is added to them. Every structure has that same count, which stay whole on the slab but are arranged anew, and its energy is taken against the layer alone, as its own search arranged it, which needn't be the lowest way. What is added can squeeze the spectators into the rest of a small cell, which can cost more than on a wide face at this coverage. Only a metal atom that is added, bare or in a complex, may bond to spectators, and not if one of its ligands is their like. Any other bond to one counts as another species, and so as another step. Whether such a layer would form, or last at a process's temperature, isn't tested here.", "the_layer_alone_in_rev-vdW-DF2": {"copies_by_their_bonds": {"F to 1 Si": 8}}, "known_errors": ["Against 9 binding energies of H, O and small molecules on Ru, Rh and Ir, derived from measurements, the mean absolute error was 0.33 eV (29% of the mean size) in rev-vdW-DF2, 0.49 (43%) in r²SCAN+rVV10, 0.33 (29%) in optB88-vdW and 0.29 (25%) in RPBE. In rev-vdW-DF2, all of them were too strong. RPBE's error is mostly that of NH₃ and two alkanes, which it binds too weakly or not at all. In rev-vdW-DF2, 7 differences between them of over 0.2 eV (0.61 on average) were 25% off, and 100% had the right sign. So rev-vdW-DF2 missed our pass mark (0.2 eV and 25%, with differences under 50% off and 85% right in sign). Trends between faces are barely tested. No measured case had a halogen, a precursor or a large ligand, or was on Mo or a compound.", "That check is of clean faces. Among spectators only two values were checked, water's binding among O on Ru and CO's barrier to burning among O on Rh (with 0.44 of a layer, against the measured 0.5), and the mean absolute error was 0.18 eV (20% of the mean size) in rev-vdW-DF2, 0.33 (37%) in r²SCAN+rVV10, 0.18 (21%) in optB88-vdW and 0.27 (30%) in RPBE. These are too few for a pass.", "A lower arrangement may exist. A fragment that is no step's reactant has seldom had such a start.", "Of 161 random states and tops on covered faces, a search twice as long from another seed found one lower by over 0.1 eV for 29 (18%), by 1.12 eV at most, and only a higher one for 25. It found one for 1 of the 2 that had none.", "In 14 random cases with no spin in the narrower cells, VASP's r²SCAN+rVV10 gave the saddles' heights over their two ends within 0.008 eV of this program's on average (1.0% of their mean size), and 0.04 eV at worst."], "search": "The learned potential PET-MAD relaxed 64 starts, and then 32 changes to the lowest. Some were set aside, as it broke up (12 starts); a spectator rose out of contact with the slab (7 starts); it bonded to a spectator (4 starts); one of the slab's atoms left its site (2 starts). Another learned potential relaxed the lowest again. DFT relaxed 4 of the proposed structures.", "reaction": "SiH4(g) + HI(g) → SiH2I* + 1.5 H2(g)", "its_energy_eV": {"covered": {"rev-vdW-DF2": -2.86, "r²SCAN+rVV10": -3.18, "optB88-vdW": -2.68, "RPBE": -1.57, "range": "1.61 eV, 63% of their mean size (0.50 eV without RPBE)", "signs": "agree"}}, "in_rev-vdW-DF2": {"bonded": "Si to 2 Ir; H to 1 Ir; I to 2 Ir", "bonds_to_the_slab_Å": {"Si1–Ir(s)": [2.3, 2.36], "H3–Ir(s)": [1.68], "I4–Ir(s)": [2.75, 2.82]}, "own_bonds_Å": {"Si1–H2": 1.49, "Si1–I4": 2.75}, "bader_charge_e": 1.08, "bader_charges_e": {"Si1": 1.81, "H2": -0.57, "H3": -0.16, "I4": 0.0}, "work_function_eV": {"the_layer_alone": 6.68, "with_it": 6.05}, "wavenumbers_cm-1": "68 100 112 198 269 373 401 515 608 705 1817 2172", "to_the_nearest_spectators_Å": ["H3–F(l) 2.64", "I4–F(l) 3.11", "Si1–F(l) 3.17"], "structure_Å": "Si1 0.00 0.00 1.05; H2 -0.40 -0.12 2.48; H3 0.37 -1.92 1.00; I4 1.71 2.11 1.49; Ir(s) -1.11 0.46 -0.91; Ir(s) 0.97 -1.48 -0.51; Ir(s) 3.17 1.88 -0.91; Ir(s) 0.51 2.94 -0.84; F(l) 1.98 -3.92 1.64; F(l) 3.31 -0.54 1.71; F(l) -3.01 -0.80 1.62"}, "notes": ["So that value says nothing of the layer's effect, and isn't given."], "doubts": ["Some of these results are doubtful; see the notes after them."], "notes_on_the_results": {"doubts": ["SiH2I* is 0.73 eV higher in rev-vdW-DF2 in the lowest pose found with no bond past the usual limit.", "In rev-vdW-DF2 2 of 4 starts of SiH2I* didn't stay as they were. The lowest of those became SiHI* + H*, 0.14 eV below the given state, which may be short-lived."]}, "run_times": ["a search for a fragment's layers with the learned potential PET-MAD (120 atoms): 2,787 s on 16 vCPUs (AMD EPYC).", "anneals by molecular dynamics, and relaxations with a learned potential, and not DFT (104 atoms): 129 s on one shared H100.", "relaxations with a learned potential, and not DFT, 2 runs (104 to 108 atoms): 1 to 2 s each on one shared H100.", "rev-vdW-DF2 relaxation of a slab in our DFT code, 6 runs (104 to 108 atoms): 103 to 525 s each on 16 vCPUs (AMD EPYC, Intel Xeon).", "rev-vdW-DF2 single point on a slab in our DFT code, with a search for lower electronic states, 4 runs (104 to 108 atoms): 55 to 716 s each on 16 vCPUs (AMD EPYC, Intel Xeon).", "a search for a fragment's poses with the learned potential PET-MAD (100 atoms): 196 s on 16 vCPUs (AMD EPYC).", "a search for a fragment's poses among spectators with the learned potential PET-MAD (108 atoms): 374 s on 16 vCPUs (Intel Xeon).", "r²SCAN+rVV10 single point on a slab in our DFT code, with a search for lower electronic states, 2 runs (104 to 108 atoms): 177 to 221 s each on 16 vCPUs (AMD EPYC, Intel Xeon).", "optB88-vdW single point on a slab in our DFT code, with a search for lower electronic states, 2 runs (104 to 108 atoms): 52 to 58 s each on 16 vCPUs (AMD EPYC).", "RPBE single point on a slab in our DFT code, with a search for lower electronic states, 2 runs (104 to 108 atoms): 48 to 82 s each on 16 vCPUs (Intel Xeon).", "rev-vdW-DF2 force constants of an adsorbate by finite differences in our DFT code (108 atoms): 489 s on 16 vCPUs (AMD EPYC)."]}